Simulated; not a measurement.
{"material": "amorphous SiO₂/largely crystalline HfO₂ with an oxide layer of 75% Gd and 25% V", "family": "dipole layers between amorphous silica and largely crystalline hafnia", "design": {"dopant": "V", "codopant": "Gd", "share": 75}, "added_cations_1e14_per_cm2": {"Gd": 5.44, "V": 1.81}, "method": "Learned potentials made this structure. NEP89 quenched the two films, and PET-MAD relaxed them, and then, with every mass set to 25 u, melted the middle of the stack at 5000 K, held it at 3200 K for 4.5 ps, cooled it to 1400 K in 9 ps and then to 100 K, and relaxed it. r²SCAN in VASP at 420 eV (PAW, Γ point, dipole correction) then relaxed it for up to 12 steps, towards 0.12 eV/Å. Atoms tagged 0 stayed where the potentials put them, and those tagged 2 moved as one body. A threshold shift is the vacuum step of a blank, which is the same stack with a layer of HfO₂, less this stack's. The learned potential is poor for open 4f shells, so it melted Y in place of Gd, and only the DFT relaxation tells the two apart. There Gd is trivalent, with its 4f electrons held in the core, so their levels are left out of the gap. Our DFT code has no PAW file of Eu, Gd or Yb with 4f in the core, so VASP calculated these cells. The undoped ones are our DFT code's.", "check_against_measurements": "This method missed its check: for six elements, differences between mean shifts were 0.32 V off, where 0.25 was allowed and predicting no change gives 0.44. That supports a large change's direction, and not its size. The other quantities are unchecked. Measured with Gd alone, in other stacks: about −0.35 V from a cap of unknown dose, though +0.11 V without the gate's silicon overlayer (Caraveo-Frescas et al., Applied Physics Letters, 2012). No measured shift was compared for V.", "limits": "There is no silicon channel, gate metal or fixed charge, and the layer was put at the interface by hand. The potentials have no explicit long-range electrostatics. PET-MAD's energies favour large dipoles more than r²SCAN's do, so it probably exaggerates differences between layers. The slab's free faces can set its gap. The melt's height is fixed by an assumed volume for each oxide, which the added thickness mostly repeats.", "note": "This is one small glass. Its step scatters from glass to glass by 0.6 to 1.2 V, depending on the layer, so only the mean of many is a prediction. A state's shares are of its weight inside VASP's PAW spheres, and another division would give other shares.", "zero_of_the_shifts": "The blank only adds HfO₂ to HfO₂, which should shift nothing, yet its vacuum step lies 0.26 ± 0.05 V from that of the stack with no layer, for an unknown cause. So the zero of these shifts is unsure by about that much, and those from the blank were mostly more negative than the measured ones.", "threshold_shift_of_all_cells_V": {"mean": -0.349, "standard_error": 0.066, "cells": 128, "mean_from_the_stack_with_no_layer": -0.084}, "r2SCAN": {"vacuum_step_hafnia_less_silica_eV": -1.914, "slab_gap_eV": 2.283, "highest_filled_state_shares": {"O": 0.95, "Si": 0.0, "Hf": 0.0, "Gd": 0.05, "V": 0.0}, "lowest_empty_state_shares": {"O": 0.17, "Si": 0.0, "Hf": 0.03, "Gd": 0.02, "V": 0.78}, "threshold_shift_V": 0.499, "largest_force_left_eV_per_angstrom": 0.253, "dopants": {"Gd": {"effective_coordination_number": 4.48, "oxygen_bond_angstrom": 2.223, "share_of_its_oxygens_on_Si": 0.38, "share_of_its_oxygens_on_Hf": 0.46}, "V": {"effective_coordination_number": 3.61, "oxygen_bond_angstrom": 1.721, "share_of_its_oxygens_on_Si": 0.0, "share_of_its_oxygens_on_Hf": 0.43}}, "Si_O_Si_bridges": 44, "oxygens_on_one_Si": 8, "O_O_bonds": 0}, "structure_from_the_learned_potentials": {"cell_angstrom": [10.5, 10.5, 29.0], "elements": "O O O O O Si Si O Si Si Si O Si Si O O O Si O Si Si O O Si Si Si O O O O O Si O O O O O O O O Si O O O Si O O O O O O O O Si O O O Si Si O Si Si Si O Si O Si O O O O O Hf O O O Hf O Hf O O O O O O O Hf O O O Hf Hf O O O O Hf O O O O O O Hf Hf O Hf O Hf O O Hf O O Hf Hf O O Hf O Hf O Hf O Hf O Hf O O Hf O Hf O O Hf O O O O O O O Hf Hf Gd Gd V O Gd O O Gd O Gd Gd O O O O O O O O O V O", "tags": "1010110000001111001011010011000100110011101000010101110010110100101101102112222212121122122122212121111111122221112221122112111222121212212112111111111111111111111111", "positions_angstrom": [[9.644, 7.357, 10.265], [6.463, 9.793, 5.059], [5.29, 4.116, 13.142], [7.145, 3.904, 5.439], [4.246, 1.658, 12.968], [9.273, 0.804, 8.791], [5.062, 9.721, 5.897], [4.737, 3.018, 5.983], [2.286, 0.317, 5.976], [1.471, 7.931, 7.245], [6.609, 5.971, 8.332], [3.157, 4.156, 7.713], [2.2, 5.936, 11.468], [9.654, 5.947, 11.064], [1.197, 8.181, 8.852], [3.018, 4.994, 12.468], [5.326, 6.929, 7.957], [5.747, 4.28, 6.174], [2.711, 7.438, 11.755], [3.699, 2.698, 7.172], [0.106, 8.653, 9.972], [4.986, 2.951, 10.812], [3.79, 0.089, 5.34], [4.073, 5.095, 13.716], [8.681, 3.822, 6.007], [6.807, 9.943, 8.326], [9.79, 9.948, 9.489], [0.769, 9.067, 11.398], [4.597, 8.189, 5.787], [6.177, 4.528, 7.725], [0.676, 4.201, 8.351], [3.916, 2.136, 9.897], [8.748, 3.639, 7.627], [8.982, 10.395, 5.119], [0.61, 5.82, 11.85], [6.731, 5.873, 9.909], [1.889, 9.407, 6.688], [8.011, 6.479, 7.611], [9.746, 2.173, 9.533], [7.643, 0.803, 8.704], [2.157, 4.247, 8.974], [4.516, 2.015, 8.391], [5.47, 10.158, 11.972], [9.978, 0.842, 7.336], [9.97, 1.032, 5.72], [5.452, 10.163, 7.436], [8.366, 7.775, 5.296], [2.494, 2.937, 9.871], [2.732, 6.909, 6.993], [9.973, 2.327, 16.603], [0.962, 0.732, 5.112], [0.795, 6.495, 16.129], [3.566, 0.709, 10.579], [1.879, 8.637, 12.482], [9.45, 2.54, 5.36], [2.49, 1.681, 6.85], [6.488, 7.888, 12.184], [7.912, 9.303, 5.638], [6.732, 9.269, 11.383], [6.568, 9.17, 9.737], [9.066, 6.73, 6.351], [5.394, 2.678, 12.374], [4.341, 6.862, 6.648], [4.889, 5.607, 5.743], [4.01, 0.291, 12.09], [9.337, 5.275, 5.669], [9.737, 3.67, 8.903], [8.679, 5.872, 12.351], [0.046, 7.358, 6.681], [2.386, 5.545, 9.913], [9.364, 4.697, 10.092], [7.828, 9.237, 7.271], [9.626, 9.371, 22.401], [1.721, 1.513, 15.324], [3.425, 9.406, 15.821], [0.239, 0.621, 22.122], [6.958, 7.62, 23.492], [5.806, 2.371, 23.932], [4.367, 2.369, 22.412], [2.998, 9.362, 23.874], [9.406, 9.36, 20.275], [0.554, 5.871, 23.937], [9.43, 5.746, 20.333], [5.807, 5.874, 23.932], [9.448, 2.62, 20.259], [4.012, 0.675, 18.344], [6.959, 4.121, 23.497], [2.997, 5.865, 23.885], [4.075, 9.012, 20.12], [0.24, 4.119, 22.125], [9.624, 2.371, 22.404], [2.48, 7.735, 19.953], [2.961, 0.619, 21.927], [5.487, 4.119, 22.116], [2.998, 2.361, 23.89], [4.026, 6.073, 20.15], [9.625, 5.871, 22.4], [1.523, 3.95, 17.892], [0.555, 2.368, 23.941], [0.326, 9.721, 16.372], [6.537, 0.527, 18.094], [4.924, 1.917, 16.411], [9.806, 7.61, 18.326], [5.444, 2.29, 18.468], [1.788, 8.406, 15.933], [9.329, 0.637, 18.499], [0.174, 9.571, 18.586], [5.488, 7.617, 22.106], [4.37, 5.867, 22.411], [2.964, 7.607, 21.926], [8.246, 2.374, 23.869], [8.47, 7.485, 19.85], [4.148, 3.891, 18.17], [7.064, 6.062, 19.384], [1.707, 7.616, 23.511], [1.705, 4.116, 23.517], [8.214, 4.121, 21.913], [1.68, 2.521, 20.031], [5.088, 10.339, 16.624], [8.214, 0.625, 21.912], [6.955, 0.621, 23.495], [6.21, 10.154, 14.962], [0.146, 2.443, 18.676], [8.246, 9.371, 23.862], [2.898, 4.203, 19.686], [1.328, 0.786, 18.248], [7.757, 0.386, 19.699], [2.962, 4.108, 21.933], [0.556, 9.368, 23.939], [4.371, 9.367, 22.403], [4.184, 2.391, 20.269], [1.707, 0.617, 23.513], [1.49, 9.51, 20.143], [0.242, 7.621, 22.117], [8.038, 4.152, 19.716], [5.807, 9.371, 23.925], [8.246, 5.875, 23.864], [1.568, 5.903, 19.559], [8.216, 7.619, 21.91], [7.001, 8.923, 19.681], [9.488, 4.266, 18.208], [5.485, 0.621, 22.11], [0.351, 5.796, 17.958], [2.743, 0.739, 19.807], [3.096, 3.054, 16.337], [9.782, 6.453, 14.321], [0.222, 0.956, 15.704], [9.846, 0.809, 14.335], [5.474, 7.572, 18.995], [8.034, 9.982, 11.953], [5.595, 8.314, 16.987], [7.664, 0.698, 13.678], [3.36, 4.639, 15.044], [6.518, 5.82, 11.957], [6.203, 7.982, 14.769], [6.904, 2.272, 12.517], [6.919, 2.344, 19.943], [8.821, 4.811, 15.597], [1.926, 8.13, 17.983], [2.906, 9.851, 12.78], [7.692, 2.426, 15.355], [1.235, 8.121, 13.905], [4.934, 6.445, 13.792], [7.122, 3.578, 17.744], [8.369, 3.425, 16.433], [8.231, 7.615, 14.799]]}, "structure_after_r2SCAN": {"cell_angstrom": [10.5, 10.5, 29.0], "elements": "O O O O O Si Si O Si Si Si O Si Si O O O Si O Si Si O O Si Si Si O O O O O Si O O O O O O O O Si O O O Si O O O O O O O O Si O O O Si Si O Si Si Si O Si O Si O O O O O Hf O O O Hf O Hf O O O O O O O Hf O O O Hf Hf O O O O Hf O O O O O O Hf Hf O Hf O Hf O O Hf O O Hf Hf O O Hf O Hf O Hf O Hf O Hf O O Hf O Hf O O Hf O O O O O O O Hf Hf Gd Gd V O Gd O O Gd O Gd Gd O O O O O O O O O V O", "tags": "1010110000001111001011010011000100110011101000010101110010110100101101102112222212121122122122212121111111122221112221122112111222121212212112111111111111111111111111", "positions_angstrom": [[9.655, 7.355, 10.255], [6.463, 9.793, 5.059], [5.332, 4.052, 13.176], [7.145, 3.904, 5.439], [4.449, 1.563, 12.955], [9.271, 0.803, 8.789], [5.062, 9.721, 5.897], [4.737, 3.018, 5.983], [2.286, 0.317, 5.976], [1.471, 7.931, 7.245], [6.609, 5.971, 8.332], [3.157, 4.156, 7.713], [2.333, 6.011, 11.387], [9.749, 5.946, 11.046], [1.206, 8.178, 8.853], [3.14, 5.096, 12.422], [5.326, 6.929, 7.957], [5.747, 4.28, 6.174], [2.83, 7.529, 11.613], [3.699, 2.698, 7.172], [0.108, 8.654, 9.958], [4.981, 2.992, 10.818], [3.79, 0.089, 5.34], [4.182, 5.129, 13.686], [8.681, 3.822, 6.007], [6.807, 9.943, 8.326], [9.801, 9.949, 9.479], [0.772, 9.055, 11.39], [4.597, 8.189, 5.787], [6.177, 4.528, 7.725], [0.676, 4.201, 8.351], [3.935, 2.152, 9.897], [8.748, 3.639, 7.627], [8.982, 10.395, 5.119], [0.741, 5.891, 11.779], [6.765, 5.85, 9.899], [1.889, 9.407, 6.688], [8.011, 6.479, 7.611], [9.747, 2.17, 9.538], [7.64, 0.801, 8.715], [2.162, 4.236, 8.964], [4.516, 2.015, 8.391], [5.442, 9.884, 11.964], [9.978, 0.842, 7.336], [9.97, 1.032, 5.72], [5.452, 10.163, 7.436], [8.366, 7.775, 5.296], [2.496, 2.929, 9.875], [2.732, 6.909, 6.993], [10.35, 2.223, 16.447], [0.962, 0.732, 5.112], [1.25, 6.467, 16.035], [3.684, 0.707, 10.568], [1.964, 8.669, 12.399], [9.45, 2.54, 5.36], [2.49, 1.681, 6.85], [6.773, 7.786, 12.125], [7.912, 9.303, 5.638], [6.794, 9.189, 11.327], [6.576, 9.118, 9.697], [9.066, 6.73, 6.351], [5.488, 2.663, 12.338], [4.341, 6.862, 6.648], [4.889, 5.607, 5.743], [4.107, 0.234, 12.063], [9.337, 5.275, 5.669], [9.739, 3.663, 8.897], [8.839, 5.81, 12.371], [0.046, 7.358, 6.681], [2.472, 5.551, 9.853], [9.408, 4.693, 10.099], [7.828, 9.237, 7.271], [10.016, 9.287, 22.198], [2.103, 1.416, 15.15], [3.828, 9.354, 15.621], [0.629, 0.537, 21.918], [7.347, 7.536, 23.289], [6.196, 2.287, 23.728], [4.756, 2.285, 22.208], [3.388, 9.278, 23.671], [9.791, 9.271, 20.09], [0.944, 5.787, 23.734], [9.837, 5.672, 20.14], [6.196, 5.79, 23.728], [9.845, 2.51, 20.101], [4.323, 0.71, 18.059], [7.348, 4.037, 23.294], [3.387, 5.781, 23.682], [4.45, 9.001, 19.946], [0.629, 4.035, 21.922], [10.013, 2.287, 22.201], [2.86, 7.699, 19.766], [3.351, 0.535, 21.723], [5.876, 4.035, 21.912], [3.388, 2.277, 23.687], [4.411, 5.97, 19.996], [10.015, 5.787, 22.197], [1.9, 3.857, 17.758], [0.944, 2.284, 23.738], [0.711, 9.651, 16.216], [6.866, 0.448, 17.981], [5.409, 1.928, 16.241], [10.238, 7.523, 18.165], [5.848, 2.239, 18.3], [2.197, 8.35, 15.8], [9.699, 0.548, 18.327], [0.56, 9.494, 18.425], [5.878, 7.533, 21.903], [4.759, 5.783, 22.208], [3.354, 7.523, 21.722], [8.635, 2.29, 23.666], [8.877, 7.403, 19.66], [4.546, 3.837, 18.03], [7.486, 5.968, 19.199], [2.096, 7.532, 23.307], [2.094, 4.032, 23.314], [8.604, 4.037, 21.709], [2.091, 2.437, 19.861], [5.454, 10.329, 16.449], [8.604, 0.541, 21.709], [7.345, 0.537, 23.292], [6.603, 10.212, 14.811], [0.553, 2.341, 18.538], [8.635, 9.287, 23.659], [3.272, 4.151, 19.501], [1.701, 0.686, 18.118], [8.146, 0.31, 19.527], [3.352, 4.024, 21.73], [0.945, 9.284, 23.735], [4.761, 9.283, 22.2], [4.589, 2.269, 20.082], [2.096, 0.533, 23.31], [1.858, 9.425, 20.0], [0.632, 7.537, 21.913], [8.437, 4.068, 19.563], [6.196, 9.287, 23.721], [8.636, 5.791, 23.661], [1.987, 5.872, 19.304], [8.606, 7.535, 21.706], [7.414, 8.836, 19.484], [9.893, 4.122, 18.101], [5.874, 0.537, 21.906], [0.713, 5.68, 17.768], [3.153, 0.656, 19.613], [3.472, 2.941, 16.199], [10.136, 6.484, 14.225], [0.588, 0.86, 15.52], [10.226, 0.743, 14.12], [5.863, 7.492, 18.794], [8.058, 10.031, 11.805], [5.972, 8.348, 16.82], [8.003, 0.818, 13.515], [3.46, 4.679, 15.01], [6.674, 5.676, 11.947], [6.518, 8.015, 14.575], [7.032, 2.36, 12.373], [7.324, 2.281, 19.764], [9.397, 4.917, 15.703], [2.368, 8.183, 17.828], [2.891, 9.936, 12.734], [8.144, 2.63, 15.076], [1.443, 8.079, 13.833], [5.105, 6.435, 13.744], [7.54, 3.513, 17.587], [8.827, 3.44, 16.327], [8.557, 7.627, 14.756]]}, "run_times": ["melt and quench of 2 cells with the learned potential PET-MAD, 64 runs (166 atoms): 2,123 to 7,068 s each on 4 vCPUs (AMD EPYC, Intel Xeon).", "r²SCAN relaxation in VASP, 128 runs (166 atoms): 1,186 to 7,533 s each on 16 vCPUs (AMD EPYC, Intel Xeon).", "HSE06 single point in VASP, 4 runs (166 atoms): 1,596 to 2,105 s each on 16 vCPUs (AMD EPYC)."]}